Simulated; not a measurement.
{"formula": "La(SO4)Cl", "space_group": "P2_1/c", "property": "dielectric response", "method": {"name": "r²SCAN perturbation theory, at 0 K", "program": "dft", "known_error": "In our tests against measurements, in r²SCAN, electronic permittivities of main-group and closed-shell compounds were typically 4% too high (65 crystals), and static ones under 20 were 4% off (85, mostly measured at room temperature)."}, "notes": ["The indices and the reflectance, at normal incidence, hold well below the gap and above the vibrations, and the polarisability is by Clausius and Mossotti's relation. A single permittivity is a mean over directions, and the single index and the reflectance follow from the mean electronic permittivity. The principal indices are listed lowest first, and the birefringence is their spread.", "Tensors have x along a and y in the plane of a and b, and a Born tensor is that of the atom at its site's listed position, with a row for each direction of the field. An element's sites are numbered in the structure's order.", "The listed frequencies are harmonic, at Γ and transverse, with each degenerate set given once. Stability away from Γ wasn't calculated.", "The remaining notes are on the crystal's structure and ground state.", "The gap in r²SCAN is typically 20 to 30% too narrow, by our tests."], "values": {"static_permittivity": 12.2, "electronic_permittivity": 3.15, "ionic_permittivity": 9.09, "refractive_index": 1.78, "principal_refractive_indices": [1.764, 1.772, 1.792], "birefringence": 0.028, "reflectance_below_the_gap": 0.078, "electronic_polarisability_Å3_per_formula_unit": 11.0, "static_permittivity_tensor": [[8.16, 0, -0.67], [0, 12.4, 0], [-0.67, 0, 16.1]], "electronic_permittivity_tensor": [[3.11, 0, -0.01], [0, 3.21, 0], [-0.01, 0, 3.14]], "born_charges_e": [{"site": "La", "mean": 4.3, "tensor": [[4.21, -0.09, -0.07], [0.21, 4.48, -0.38], [-0.11, -0.32, 4.21]]}, {"site": "S", "mean": 4.06, "tensor": [[4.48, 0.35, 0.32], [0.04, 3.9, -0.02], [0.42, 0.12, 3.8]]}, {"site": "Cl", "mean": -1.22, "tensor": [[-0.85, -0.15, 0.17], [-0.17, -1.43, -0.14], [0.2, -0.11, -1.39]]}, {"site": "O1", "mean": -1.74, "tensor": [[-2.35, 0.64, 0.49], [0.66, -1.46, -0.09], [0.51, -0.11, -1.4]]}, {"site": "O2", "mean": -1.82, "tensor": [[-1.2, 0.29, -0.17], [0.3, -1.68, -0.07], [-0.24, -0.13, -2.59]]}, {"site": "O3", "mean": -1.73, "tensor": [[-1.26, 0.58, 0.2], [0.52, -2.66, -0.54], [0.19, -0.47, -1.28]]}, {"site": "O4", "mean": -1.84, "tensor": [[-3.02, -0.71, -0.95], [-0.65, -1.15, -0.29], [-0.97, -0.32, -1.35]]}], "infrared_active_frequencies_cm-1": [49, 80, 105, 111, 115, 121, 121, 137, 140, 156, 162, 167, 185, 187, 193, 197, 200, 213, 220, 227, 247, 434, 444, 474, 486, 580, 582, 594, 595, 637, 641, 981, 990, 1043, 1084, 1136, 1141, 1166, 1203], "permittivity_that_each_adds": [1.16, 2.84, 0.01, 0.1, 0.05, 0.02, 0.03, 0.69, 0.93, 0.33, 0.11, 0.19, 0.0, 0.12, 0.44, 0.49, 0.57, 0.31, 0.0, 0.1, 0.01, 0.01, 0.0, 0.01, 0.0, 0.02, 0.0, 0.0, 0.02, 0.03, 0.01, 0.06, 0.0, 0.1, 0.0, 0.1, 0.12, 0.03, 0.06], "other_optical_frequencies_cm-1": [56, 78, 82, 87, 97, 120, 121, 124, 127, 138, 144, 151, 164, 172, 187, 187, 189, 202, 205, 207, 212, 220, 231, 232, 415, 418, 446, 452, 587, 593, 613, 616, 643, 651, 979, 979, 1044, 1056, 1113, 1117, 1169, 1187], "highest_polar_longitudinal_frequency_cm-1": 1273}, "structure": {"cell": {"a": 6.779, "b": 8.196, "c": 8.654, "beta": 114.05}, "sites": [["La", "4e", 0.1185, 0.1939, 0.2284], ["S", "4e", 0.2763, 0.5823, 0.0647], ["Cl", "4e", 0.231, 0.0348, 0.9709], ["O", "4e", 0.1312, 0.6826, 0.1156], ["O", "4e", 0.1763, 0.5854, 0.8739], ["O", "4e", 0.2841, 0.089, 0.6175], ["O", "4e", 0.4921, 0.6529, 0.1274]], "relaxed_in": "r²SCAN", "starting_structure": "a calculated one from the Materials Project"}, "ground_state": {"method": "r²SCAN", "program": "dft", "energy_above_hull_meV_per_atom": 0, "magnetic_order": "none"}, "notes_on_the_results": {"notes": ["Of the 9.09 that the ions add to the mean permittivity, 2.84 comes from the vibration at 80 cm⁻¹ (kinetic energy 63% O, 24% La and 11% S), 1.16 from that at 49 cm⁻¹ (67% La and 23% O) and 0.93 from that at 140 cm⁻¹ (44% O, 26% La and 23% Cl). The polar vibrations' mean frequency, weighted by what each adds and taken over inverse squares, is 91 cm⁻¹.", "The lowest optical vibration's kinetic energy is 67% La and 23% O, and the highest one's 56% O and 44% S.", "The structure's symmetry forbids piezoelectricity."]}, "run_times": {"this_property": ["r²SCAN DFPT Γ-point phonons, permittivity and Born charges with their ground state (28 atoms, 24 k-points, further k-points of its own for the field's response): 2.1 min on 16 vCPUs (Intel Xeon)."]}}